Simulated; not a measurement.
{"material": "amorphous SiO₂/largely crystalline HfO₂ with an oxide layer of Li, at 3.6×10¹⁴ cations/cm²", "family": "thinner and thicker dipole layers between amorphous silica and largely crystalline hafnia", "design": {"dopant": "Li", "codopant": null, "share": 50, "cations": 4}, "added_cations_1e14_per_cm2": {"Li": 3.63}, "method": "Learned potentials made this structure. NEP89 quenched the two films, and PET-MAD relaxed them, and then, with every mass set to 25 u, melted the middle of the stack at 5000 K, held it at 3200 K for 4.5 ps, cooled it to 1400 K in 9 ps and then to 100 K, and relaxed it. r²SCAN at 500 eV (PAW, Γ point, dipole correction) then relaxed it for up to 12 steps, towards 0.12 eV/Å. Atoms tagged 0 stayed where the potentials put them, and those tagged 2 moved as one body. The undoped stacks' and crystalline oxides' values were calculated beforehand in the DFT code, with the same PAW files. A threshold shift is the vacuum step of a blank, which is the same stack with a layer of HfO₂, less this stack's. The blank's layer has as many cations as this one. What HSE06 adds to the blank is taken from a blank with eight. No cell was tested for whether bonds still join the silica to the hafnia.", "check_against_measurements": "At this dose the method failed its check. With La, Al and Y, mean shifts from the blank were 0.165 V off, where predicting no shift gives 0.166, though the three came out in the measured order. From the stack with no layer, which wasn't the check's zero, they were 0.05 V off. The measured values were interpolated or scaled from other doses, and the other elements and quantities are unchecked at this one. No measured shift was compared for Li.", "limits": "There is no silicon channel, gate metal or fixed charge, and the layer was put at the interface by hand. The potentials have no explicit long-range electrostatics. PET-MAD's energies favour large dipoles more than r²SCAN's do, so it probably exaggerates differences between layers. The slab's free faces can set its gap. The melt's height is fixed by an assumed volume for each oxide, which the added thickness mostly repeats.", "note": "This is one small glass. Its step scatters from glass to glass by 0.6 to 1.2 V, depending on the layer, so only the mean of many is a prediction. A state's shares are as the DFT code divides it among the atoms, and another division would give other shares.", "zero_of_the_shifts": "The blank only adds HfO₂ to HfO₂, which should shift nothing, yet its vacuum step lies 0.21 ± 0.05 V from that of the stack with no layer, for an unknown cause. So the zero of these shifts is unsure by about that much, and those from the blank were mostly more negative than the measured ones.", "threshold_shift_of_all_cells_V": {"mean": -0.721, "standard_error": 0.085, "cells": 127, "mean_from_the_stack_with_no_layer": -0.509}, "r2SCAN": {"vacuum_step_hafnia_less_silica_eV": -0.848, "slab_gap_eV": 4.269, "highest_filled_state_shares": {"O": 0.95, "Si": 0.0, "Hf": 0.04, "Li": 0.0}, "lowest_empty_state_shares": {"O": 0.4, "Si": 0.0, "Hf": 0.59, "Li": 0.0}, "threshold_shift_V": -1.004, "largest_force_left_eV_per_angstrom": 0.071, "dopants": {"Li": {"effective_coordination_number": 3.01, "oxygen_bond_angstrom": 1.953, "share_of_its_oxygens_on_Si": 0.58, "share_of_its_oxygens_on_Hf": 0.92}}, "Si_O_Si_bridges": 38, "oxygens_on_one_Si": 20, "O_O_bonds": 0}, "structure_from_the_learned_potentials": {"cell_angstrom": [10.5, 10.5, 27.0], "elements": "O O O O Si O Si O O O O O Si O O Si Si Si O Si Si O O O Si O Si O O Si O O O Si O O O O O Si Si O O Si O O O O O Si Si O O O O O O Si Si O Si O O O Si Si O O Si O O Si O O Hf Hf O O O O O O O O O Hf Hf O Hf O Hf Hf Hf Hf O O Hf O Hf O O O O O O O O Hf Hf O Hf Hf Hf O O O Hf O O O O O O Hf O Hf O O O O O O Hf Hf O O O Hf O O O O Hf Hf Li Li O O Li Li", "tags": "101100001101111010111001000011101101111100010001011101000000111001010010112112121122211212111222212212111212222211222221211211111212212111122212111111", "positions_angstrom": [[3.893, 7.599, 10.71], [8.443, 6.073, 7.854], [6.228, 4.699, 12.222], [5.272, 10.228, 12.129], [9.724, 2.888, 8.335], [2.887, 0.908, 8.04], [4.263, 3.494, 7.007], [10.034, 6.24, 5.844], [0.753, 9.271, 10.176], [1.27, 5.673, 14.709], [4.219, 4.968, 6.341], [10.245, 6.592, 10.069], [3.618, 1.758, 9.264], [5.121, 5.397, 9.966], [9.862, 3.662, 14.118], [7.697, 0.242, 5.865], [9.721, 2.412, 13.136], [8.454, 5.959, 6.221], [7.181, 1.119, 11.236], [3.193, 2.357, 15.681], [6.48, 4.842, 10.63], [3.634, 6.554, 8.202], [2.22, 6.694, 6.038], [2.239, 9.704, 12.332], [1.938, 1.7, 6.953], [7.77, 4.581, 5.63], [6.352, 8.117, 6.124], [4.83, 7.526, 5.98], [6.893, 3.37, 10.033], [5.959, 0.206, 10.72], [8.999, 3.362, 16.688], [3.028, 2.708, 6.251], [8.915, 8.82, 9.014], [9.11, 5.699, 9.286], [8.655, 2.882, 7.148], [9.128, 1.962, 9.547], [7.829, 5.689, 10.286], [8.94, 5.711, 15.692], [2.828, 1.895, 10.666], [8.008, 2.359, 10.639], [7.491, 9.409, 8.508], [9.236, 10.458, 5.421], [0.541, 7.594, 7.939], [0.848, 8.983, 11.77], [6.641, 9.567, 5.392], [3.904, 3.24, 8.6], [10.012, 4.357, 8.97], [6.631, 9.549, 9.862], [6.643, 8.289, 7.707], [3.765, 6.28, 9.779], [7.958, 4.493, 16.176], [5.704, 7.804, 12.82], [7.672, 0.173, 7.499], [8.297, 6.543, 13.284], [0.144, 10.117, 7.706], [0.609, 8.67, 5.538], [5.844, 3.1, 6.836], [0.024, 8.908, 8.787], [0.727, 7.261, 6.338], [7.322, 1.73, 5.313], [0.975, 6.052, 11.015], [8.663, 2.967, 11.989], [2.338, 5.598, 10.261], [1.306, 0.767, 5.781], [0.179, 10.134, 6.076], [5.766, 9.316, 13.46], [0.671, 2.4, 7.754], [0.352, 5.06, 12.065], [3.73, 6.478, 6.605], [7.495, 7.1, 5.578], [4.967, 0.976, 9.719], [7.357, 3.101, 6.219], [5.639, 6.623, 15.456], [10.008, 5.486, 18.079], [7.441, 7.12, 21.259], [2.372, 1.255, 12.458], [9.956, 8.012, 15.282], [8.589, 1.87, 21.687], [10.116, 9.347, 12.682], [8.915, 3.621, 19.874], [0.006, 1.804, 18.09], [10.071, 8.849, 18.095], [3.338, 5.366, 21.685], [0.941, 3.617, 19.681], [0.902, 8.869, 21.64], [10.024, 5.616, 13.849], [0.448, 3.72, 17.489], [8.59, 8.868, 21.687], [3.061, 5.579, 15.353], [6.19, 3.622, 19.674], [6.514, 6.024, 13.748], [3.59, 7.853, 12.626], [3.45, 9.604, 16.294], [7.441, 3.62, 21.261], [3.344, 8.873, 21.684], [6.148, 8.871, 21.628], [4.78, 8.872, 20.154], [2.204, 9.078, 17.873], [10.032, 8.87, 20.165], [3.344, 1.87, 21.683], [7.069, 4.214, 14.816], [3.66, 3.62, 19.866], [7.136, 9.625, 14.182], [7.679, 8.033, 17.219], [1.683, 10.288, 15.716], [3.665, 7.12, 19.874], [6.984, 5.091, 17.32], [4.78, 1.872, 20.154], [7.444, 0.118, 21.26], [0.9, 1.871, 21.642], [10.032, 1.871, 20.166], [2.194, 3.618, 21.264], [0.613, 10.45, 17.409], [1.94, 5.361, 17.27], [8.913, 7.123, 19.869], [6.144, 5.371, 21.631], [2.194, 7.12, 21.265], [6.191, 7.118, 19.672], [0.943, 7.123, 19.68], [1.698, 2.716, 16.244], [3.664, 0.123, 19.867], [4.72, 8.57, 17.855], [3.16, 1.991, 14.062], [2.199, 0.119, 21.266], [1.404, 7.421, 11.939], [2.688, 7.065, 18.004], [4.014, 3.778, 15.791], [3.081, 7.471, 16.049], [3.688, 6.148, 13.478], [0.896, 5.374, 21.632], [3.92, 1.116, 16.478], [8.586, 5.373, 21.684], [4.778, 5.369, 20.156], [9.433, 7.202, 17.03], [6.148, 1.873, 21.628], [4.346, 9.303, 14.296], [0.579, 1.876, 12.45], [5.997, 6.97, 17.368], [9.355, 0.019, 16.284], [8.917, 0.12, 19.874], [0.942, 0.119, 19.685], [6.192, 0.119, 19.674], [9.137, 9.664, 14.461], [10.028, 5.373, 20.16], [8.175, 9.825, 17.791], [9.132, 1.788, 15.785], [4.441, 5.752, 18.033], [9.052, 1.207, 13.956], [5.255, 4.151, 17.282], [7.014, 3.212, 13.248]]}, "structure_after_r2SCAN": {"cell_angstrom": [10.5, 10.5, 27.0], "elements": "O O O O Si O Si O O O O O Si O O Si Si Si O Si Si O O O Si O Si O O Si O O O Si O O O O O Si Si O O Si O O O O O Si Si O O O O O O Si Si O Si O O O Si Si O O Si O O Si O O Hf Hf O O O O O O O O O Hf Hf O Hf O Hf Hf Hf Hf O O Hf O Hf O O O O O O O O Hf Hf O Hf Hf Hf O O O Hf O O O O O O Hf O Hf O O O O O O Hf Hf O O O Hf O O O O Hf Hf Li Li O O Li Li", "tags": "101100001101111010111001000011101101111100010001011101000000111001010010112112121122211212111222212212111212222211222221211211111212212111122212111111", "positions_angstrom": [[3.907, 7.616, 10.679], [8.443, 6.073, 7.854], [6.249, 4.683, 12.173], [5.246, 10.311, 12.073], [9.724, 2.888, 8.335], [2.887, 0.908, 8.04], [4.263, 3.494, 7.007], [10.034, 6.24, 5.844], [0.78, 9.276, 10.154], [1.337, 5.82, 14.515], [4.219, 4.968, 6.341], [10.262, 6.615, 10.033], [3.636, 1.755, 9.247], [5.14, 5.402, 9.933], [9.925, 3.714, 14.084], [7.697, 0.242, 5.865], [9.778, 2.474, 13.089], [8.454, 5.959, 6.221], [7.184, 1.174, 11.217], [3.254, 2.457, 15.602], [6.504, 4.849, 10.589], [3.634, 6.554, 8.202], [2.22, 6.694, 6.038], [2.241, 9.703, 12.321], [1.938, 1.7, 6.953], [7.77, 4.581, 5.63], [6.352, 8.117, 6.124], [4.83, 7.526, 5.98], [6.949, 3.4, 9.962], [5.974, 0.26, 10.679], [8.986, 3.428, 16.632], [3.028, 2.708, 6.251], [8.915, 8.816, 9.006], [9.121, 5.708, 9.282], [8.655, 2.882, 7.148], [9.15, 1.942, 9.534], [7.842, 5.723, 10.28], [9.043, 5.755, 15.615], [2.877, 1.868, 10.66], [8.038, 2.39, 10.615], [7.491, 9.409, 8.508], [9.236, 10.458, 5.421], [0.541, 7.594, 7.939], [0.86, 8.988, 11.748], [6.641, 9.567, 5.392], [3.904, 3.24, 8.6], [10.012, 4.357, 8.97], [6.654, 9.572, 9.87], [6.643, 8.289, 7.707], [3.781, 6.283, 9.773], [8.0, 4.594, 16.105], [5.728, 7.89, 12.736], [7.672, 0.173, 7.499], [8.291, 6.602, 13.232], [0.144, 10.117, 7.706], [0.609, 8.67, 5.538], [5.844, 3.1, 6.836], [0.024, 8.908, 8.787], [0.727, 7.261, 6.338], [7.322, 1.73, 5.313], [0.983, 6.054, 10.98], [8.715, 3.018, 11.941], [2.359, 5.597, 10.255], [1.306, 0.767, 5.781], [0.179, 10.134, 6.076], [5.763, 9.393, 13.386], [0.671, 2.4, 7.754], [0.321, 5.042, 11.981], [3.73, 6.478, 6.605], [7.495, 7.1, 5.578], [5.02, 1.007, 9.63], [7.357, 3.101, 6.219], [5.675, 6.721, 15.356], [10.034, 5.571, 17.976], [7.466, 7.214, 21.138], [2.423, 1.25, 12.452], [9.956, 8.095, 15.213], [8.614, 1.964, 21.565], [10.109, 9.377, 12.62], [8.94, 3.716, 19.752], [0.05, 1.896, 17.964], [10.095, 8.93, 17.977], [3.363, 5.46, 21.563], [0.966, 3.711, 19.56], [0.927, 8.964, 21.518], [10.047, 5.677, 13.772], [0.459, 3.808, 17.37], [8.615, 8.962, 21.566], [3.081, 5.655, 15.278], [6.214, 3.716, 19.553], [6.501, 6.078, 13.655], [3.61, 7.881, 12.589], [3.467, 9.701, 16.196], [7.466, 3.714, 21.139], [3.369, 8.968, 21.562], [6.173, 8.966, 21.507], [4.805, 8.966, 20.032], [2.209, 9.167, 17.753], [10.057, 8.965, 20.043], [3.368, 1.965, 21.561], [7.098, 4.314, 14.761], [3.685, 3.714, 19.744], [7.131, 9.714, 14.108], [7.681, 8.159, 17.106], [1.707, 10.388, 15.597], [3.69, 7.215, 19.752], [7.05, 5.256, 17.237], [4.805, 1.966, 20.032], [7.469, 0.213, 21.139], [0.924, 1.966, 21.52], [10.057, 1.965, 20.044], [2.219, 3.713, 21.142], [0.627, 10.541, 17.291], [1.937, 5.48, 17.132], [8.938, 7.217, 19.747], [6.168, 5.465, 21.51], [2.219, 7.214, 21.143], [6.216, 7.213, 19.551], [0.968, 7.217, 19.558], [1.756, 2.851, 16.127], [3.688, 0.217, 19.745], [4.726, 8.685, 17.743], [3.248, 2.057, 13.993], [2.223, 0.214, 21.144], [1.396, 7.419, 11.913], [2.69, 7.167, 17.899], [4.085, 3.869, 15.713], [3.125, 7.551, 15.942], [3.799, 6.168, 13.394], [0.921, 5.469, 21.511], [3.947, 1.21, 16.416], [8.611, 5.467, 21.562], [4.802, 5.464, 20.034], [9.418, 7.292, 16.957], [6.173, 1.967, 21.506], [4.353, 9.368, 14.227], [0.643, 1.904, 12.44], [6.003, 7.094, 17.261], [9.361, 0.105, 16.195], [8.941, 0.214, 19.753], [0.967, 0.213, 19.563], [6.216, 0.214, 19.553], [9.128, 9.733, 14.389], [10.053, 5.468, 20.038], [8.181, 9.949, 17.689], [9.094, 1.866, 15.707], [4.456, 5.847, 17.906], [9.068, 1.27, 13.88], [5.329, 4.27, 17.174], [7.049, 3.255, 13.238]]}, "run_times": ["melt and quench of 2 cells with the learned potential PET-MAD, 64 runs (150 atoms): 2,123 to 4,184 s each on 4 vCPUs (AMD EPYC, Intel Xeon).", "r²SCAN relaxation, 127 runs (150 atoms): 63 to 584 s each on 16 vCPUs (AMD EPYC, Intel Xeon).", "HSE06 single point, 4 runs (150 atoms): 293 to 664 s each on 16 vCPUs (AMD EPYC)."]}